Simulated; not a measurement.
{"formula": "MnPd2", "space_group": "Pnma", "property": "Raman spectrum", "method": {"name": "harmonic modes at Γ, from force constants by displacements in r²SCAN", "program": "The DFT code, with our own scripts for the modes and their symmetries", "known_error": "In our tests on 8 metals, half of 23 measured Raman lines were met within 2.1%, but three were 13 to 15% off."}, "notes": ["The lines' areas aren't calculated.", "Scattering by magnons is left out.", "The k-points can move a metal's low modes far: in our tests a denser mesh raised one by half in one metal, and made a large imaginary one real in another.", "The remaining notes are on the crystal's structure and ground state.", "r²SCAN can give a metal moments that are too large, or that the real one lacks, and can choose the wrong order.", "r²SCAN's large moments on Mn made several metals' volumes over 5% too large in our tests."], "caution": "Some of these results are doubtful; see the notes after them.", "values": {"lines_allowed_by_symmetry": 18, "strongest_line_cm-1": null, "strongest_line_percent_of_area": null, "strongest_line_efficiency_1e-9_per_cm_per_sr": null, "total_efficiency_1e-9_per_cm_per_sr": null, "lines": [{"frequency_cm-1": 62, "symmetry": "Ag", "kinetic_energy_and_motion": "Pd 89%"}, {"frequency_cm-1": 99, "symmetry": "Ag", "kinetic_energy_and_motion": "Pd 82%, Mn 18%"}, {"frequency_cm-1": 102, "symmetry": "B1g", "kinetic_energy_and_motion": "Pd 93%"}, {"frequency_cm-1": 124, "symmetry": "B2g", "kinetic_energy_and_motion": "Pd 72%, Mn 28%"}, {"frequency_cm-1": 127, "symmetry": "Ag", "kinetic_energy_and_motion": "Pd 93%"}, {"frequency_cm-1": 133, "symmetry": "B2g", "kinetic_energy_and_motion": "Pd 96%"}, {"frequency_cm-1": 135, "symmetry": "B3g", "kinetic_energy_and_motion": "Pd 94%"}, {"frequency_cm-1": 144, "symmetry": "B1g", "kinetic_energy_and_motion": "Pd 56%, Mn 44%"}, {"frequency_cm-1": 148, "symmetry": "B3g", "kinetic_energy_and_motion": "Pd 82%, Mn 18%"}, {"frequency_cm-1": 152, "symmetry": "B2g", "kinetic_energy_and_motion": "Pd 94%"}, {"frequency_cm-1": 154, "symmetry": "Ag", "kinetic_energy_and_motion": "Pd 54%, Mn 46%"}, {"frequency_cm-1": 175, "symmetry": "B2g", "kinetic_energy_and_motion": "Mn 59%, Pd 41%"}, {"frequency_cm-1": 197, "symmetry": "Ag", "kinetic_energy_and_motion": "Mn 61%, Pd 39%"}, {"frequency_cm-1": 198, "symmetry": "B2g", "kinetic_energy_and_motion": "Mn 69%, Pd 31%"}, {"frequency_cm-1": 204, "symmetry": "B3g", "kinetic_energy_and_motion": "Mn 75%, Pd 25%"}, {"frequency_cm-1": 208, "symmetry": "Ag", "kinetic_energy_and_motion": "Mn 58%, Pd 42%"}, {"frequency_cm-1": 218, "symmetry": "B1g", "kinetic_energy_and_motion": "Pd 51%, Mn 49%"}, {"frequency_cm-1": 218, "symmetry": "B2g", "kinetic_energy_and_motion": "Pd 66%, Mn 34%"}], "optical_modes_by_where_symmetry_allows_them": {"Raman": "6Ag + 3B1g + 6B2g + 3B3g", "infrared": "5B1u + 2B2u + 5B3u", "neither Raman nor infrared": "3Au"}}, "structure": {"cell": {"a": 5.465, "b": 4.004, "c": 8.144}, "sites": [["Mn", "4c", 0.1465, 0.25, 0.0932], ["Pd", "4c", 0.0956, 0.25, 0.7617], ["Pd", "4c", 0.1428, 0.25, 0.4237]], "relaxed_in": "r²SCAN", "starting_structure": "a calculated one from the Materials Project"}, "ground_state": {"method": "r²SCAN", "program": "dft", "energy_above_hull_meV_per_atom": 0, "magnetic_order": "antiferromagnetic"}, "notes_on_the_results": {"notes": ["In r²SCAN the crystal has no gap, so any laser would be in resonance.", "A separate calculation of its harmonic spectrum, by frozen waves, found no imaginary mode at its own wavevectors."]}, "run_times": {"this_property": ["r²SCAN finite-difference Γ-point phonons with their ground state (12 atoms, 500 k-points, spin-polarised): 31 min on 16 vCPUs (AMD EPYC)."]}}